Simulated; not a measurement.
{"formula": "Cs3Li2F6", "space_group": "I4/mmm", "property": "electric field gradients and quadrupole couplings", "method": {"name": "r²SCAN", "program": "dft", "known_error": "In our tests on 74 crystals, none a known magnet or with a U, 83 quadrupole couplings lay typically 10% from the measured ones, but small ones can be far off, and in four salts with nearly degenerate d orbitals Fe's Mössbauer splittings were mostly 1.6 to 3 times too large."}, "notes": ["The gradients are for atoms at rest. Vzz is the tensor's principal value of largest size. A coupling is the size of eQVzz/h, for the isotope's tabulated quadrupole moment Q (Stone, IAEA, INDC(NDS)-0833, 2021). A site's number counts its element's sites in the structure's order.", "The gradients are those of the magnetic state, whose order, uneven filling of the orbitals or slight distortion can give a site a gradient or an asymmetry that the structure's symmetry forbids. Where it makes a site's atoms differ, the largest is given. An NQR line leaves out the hyperfine field of that order, which would split it.", "The remaining notes are on the crystal's structure and ground state.", "r²SCAN can give a metal moments that are too large, or that the real one lacks, and can choose the wrong order."], "caution": "The crystal's structure or ground state is in some doubt; see the notes after the results.", "values": {"sites": {"Cs1": {"Vzz_1e21_V_per_m2": -19.3, "asymmetry": 0.14, "isotope": "133Cs", "quadrupole_coupling_size_MHz": 1.6, "highest_NQR_line_MHz": 0.342}, "Cs2": {"Vzz_1e21_V_per_m2": -1.73, "asymmetry": 0.19, "isotope": "133Cs", "quadrupole_coupling_size_MHz": 0.143, "highest_NQR_line_MHz": 0.031}, "Li": {"Vzz_1e21_V_per_m2": -0.03}, "F1": {"Vzz_1e21_V_per_m2": 4.47, "asymmetry": 0.44}, "F2": {"Vzz_1e21_V_per_m2": 8.84, "asymmetry": 0.22}}}, "structure": {"cell": {"a": 4.128, "c": 24.094}, "sites": [["Cs", "2a", 0, 0, 0], ["Cs", "4e", 0, 0, 0.1841], ["Li", "4e", 0, 0, 0.3922], ["F", "4e", 0, 0, 0.3147], ["F", "8g", 0, 0.5, 0.0901]], "relaxed_in": "r²SCAN", "starting_structure": "a calculated one from the Alexandria database"}, "ground_state": {"method": "r²SCAN", "program": "dft", "energy_above_hull_meV_per_atom": 80, "magnetic_order": "ferromagnetic", "kind_of_order_is_decided_in_this_method": false}, "notes_on_the_results": {"notes": ["At Cs1, Cs2, F1 and F2, a coarser mesh of k-points may change the gradient by up to a quarter, or by 0.04 × 10²¹ V/m² where it is small.", "At Li the asymmetry comes out as 0.77, with Vzz at right angles to c, and 7Li's coupling and highest NQR line as 0.033 and 0.018 MHz. Only Vzz is given as a value, and it shows only that the gradient is near zero, since in a metal so small a one may be mostly the k-mesh's noise.", "The remaining notes are on the crystal's structure and ground state.", "The magnetic order is undecided, since the lowest states are too close to rank with confidence.", "A distortion to a lower symmetry strains the crystal by up to 2.9%, which is averaged out in the structure that is given.", "The crystal's carriers and moments are those of holes in its anions' p bands. A functional without exact exchange spreads such holes too far, and so can a hybrid on the same symmetric structure. A real crystal would probably trap them, on single anions or in bonds between two, and not be a magnetic metal."]}, "run_times": {"this_property": ["r²SCAN single point with electric field gradients, 2 runs (22 atoms, spin-polarised): 42 s (280 k-points) and 69 s (448 k-points) on 16 vCPUs (Intel Xeon)."]}}